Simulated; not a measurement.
{"formula": "CuV3O8", "space_group": "Cm", "property": "Bader charges", "method": {"name": "r²SCAN, with Bader's analysis of the density", "program": "our DFT code", "known_error": "In our tests on over 100 crystals, our DFT code's and VASP's mean charges of an element differed by 0.01 e in the median, and by about 0.3 e at most, in perchlorates, where our DFT code's match a calculation with all the electrons."}, "notes": ["Sites are numbered by element in the order of the structure's list, and are given only where an element's atoms differ by 0.05 e or more.", "A Bader charge is not an oxidation state: in a salt it's usually smaller, and in an alloy it also counts how the atoms share the space.", "Our own script averages the atoms' charges, and gives any maximum of the density on a bond between two like atoms of a non-metal or metalloid to those atoms.", "Electrons between the atoms, as in an electride, count as an atom's unless the density has a maximum there.", "The remaining notes are on the crystal's structure and ground state.", "r²SCAN binds monovalent Cu in oxides too weakly against divalent Cu and the metal, by about 0.1 eV for each Cu atom in our test against measurement. So it makes Cu₂O unstable against CuO and Cu, though the real one is stable.", "Without a U, r²SCAN can turn an insulating oxide or halide with moments into a metal.", "r²SCAN can give a metal moments that are too large, or that the real one lacks, and can choose the wrong order."], "caution": "The crystal's structure or ground state is in some doubt; see the notes after the results.", "structure": {"cell": {"a": 12.062, "b": 3.422, "c": 7.543, "beta": 108.13}, "sites": [["Cu", "2a", 0, 0, 0], ["V", "2a", 0.0827, 0, 0.5011], ["V", "2a", 0.2924, 0, 0.0593], ["V", "2a", 0.3893, 0, 0.6026], ["O", "2a", 0.0568, 0, 0.2787], ["O", "2a", 0.1499, 0, 0.9669], ["O", "2a", 0.2465, 0, 0.5872], ["O", "2a", 0.3238, 0, 0.2843], ["O", "2a", 0.4512, 0, 0.8341], ["O", "2a", 0.575, 0, 0.5771], ["O", "2a", 0.8383, 0, 1.0063], ["O", "2a", 0.9255, 0, 0.5484]], "relaxed_in": "r²SCAN", "starting_structure": "a calculated one from the Materials Project"}, "values": {"mean_charges_e": {"Cu": 1.14, "V": 2.27, "O": -0.99}, "charges_of_unlike_sites_e": {"V1": 2.26, "V2": 2.24, "V3": 2.3, "O1": -0.86, "O2": -0.92, "O3": -0.97, "O4": -0.9, "O5": -0.96, "O6": -1.08, "O7": -1.14, "O8": -1.1}, "mean_basin_volumes_Å3": {"Cu": 10.7, "V": 7.3, "O": 14.3}}, "ground_state": {"method": "r²SCAN", "program": "our DFT code", "energy_above_hull_meV_per_atom": 53, "magnetic_order": "ferrimagnetic", "kind_of_order_is_decided_in_this_method": false}, "notes_on_the_results": {"notes": ["The remaining notes are on the crystal's structure and ground state.", "The crystal's relaxation moved far from the starting structure.", "Another structure of this formula, one from OQMD in space group C2/m, lies 13 meV per atom below the crystal.", "The magnetic order is undecided, since the lowest states are too close to rank with confidence."]}, "run_times": {"this_property": ["Our DFT code, r²SCAN single point with Bader charges (12 atoms, 768 k-points, spin-polarised): 90 s on 16 vCPUs (AMD EPYC)."]}}